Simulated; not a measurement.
{"formula": "Li2MoO3(TeO3)", "space_group": "P2_1/c", "property": "relaxed structure and ground state", "method": {"name": "rev-vdW-DF2", "program": "VASP 6.6.1", "in_general": "The crystal is relaxed with density functional theory in VASP, a plane-wave PAW code, using rev-vdW-DF2, a nonlocal van der Waals functional, with spin. DFT starts from a learned potential's guess (PET-MAD or PET-OMat) where that lies near the starting structure, and from the starting structure too where the guess goes far. A few collinear magnetic orders are tried wherever a moment survives, and the relaxation keeps the starting symmetry unless such an order lowers it. All this is at 0 K, for perfectly ordered crystals, without zero-point energy, spin–orbit coupling or a Hubbard U. VASP gives the energies, forces and stresses, and our own optimiser moves the atoms and the cell, with the stress corrected for the finite cutoff."}, "values": {"volume_Å3_per_atom": 12.2, "density_g_per_cm3": 4.54, "formation_energy_eV_per_atom": -1.929, "band_gap_eV": 2.91, "least_direct_gap_eV": 3.0, "magnetic_order": "none"}, "structure": {"cell": {"a": 5.371, "b": 13.115, "c": 8.446, "beta": 124.91}, "sites": [["Li", "4e", 0.0343, 0.0676, 0.2333], ["Li", "4e", 0.2635, 0.1476, 0.0198], ["Mo", "4e", 0.473, 0.0906, 0.7538], ["Te", "4e", 0.1864, 0.7076, 0.9364], ["O", "4e", 0.1516, 0.0561, 0.7555], ["O", "4e", 0.1895, 0.6921, 0.7045], ["O", "4e", 0.225, 0.2495, 0.6932], ["O", "4e", 0.3046, 0.021, 0.1602], ["O", "4e", 0.3204, 0.0935, 0.5061], ["O", "4e", 0.3331, 0.6536, 0.463]], "relaxed_in": "rev-vdW-DF2", "starting_structure": "a measured one from the Crystallography Open Database", "before_relaxation": {"space_group": "P2_1/c", "cell": {"a": 5.383, "b": 13.003, "c": 8.454, "beta": 124.62}, "sites": [["Li", "4e", 0.0323, 0.07, 0.2329], ["Li", "4e", 0.2581, 0.1476, 0.0164], ["Mo", "4e", 0.4702, 0.0897, 0.7528], ["Te", "4e", 0.1861, 0.7078, 0.9346], ["O", "4e", 0.1642, 0.0534, 0.7641], ["O", "4e", 0.1935, 0.6919, 0.7115], ["O", "4e", 0.2164, 0.2489, 0.6916], ["O", "4e", 0.3038, 0.0197, 0.1633], ["O", "4e", 0.3102, 0.0909, 0.5079], ["O", "4e", 0.3346, 0.6559, 0.4671]]}}, "measured": ["Measured at 293 K: a = 5.383 Å, b = 13.003 Å, c = 8.454 Å and β = 124.62° (Nguyen and Halasyamani, Inorganic Chemistry, 2012; COD 4330275). The relaxed volume is 0.2% larger. In the measured cell, the relaxed fractional coordinates put every atom within 0.08 Å of its measured place."], "notes_on_the_results": {"notes": ["Relaxed Li₂MoO₃(TeO₃): space group P2_1/c, 40 atoms in the primitive cell, 12.20 Å³ per atom, 4.54 g/cm³", "Neighbours: Li1 has 5 O (4 at 1.93 to 2.04 and 1 at 2.70 Å) [1 more O at 2.96 Å]. Li2 has 5 O at 1.98 to 2.29 Å. Mo has 6 O (3 at 1.76 to 1.79 and 3 at 2.11 to 2.37 Å) [MoO₆ octahedron, uneven bonds, angles 75 to 105°]. Te has 3 O (1 at 1.90, 1 at 1.94 and 1 at 1.98 Å) [TeO₃ trigonal pyramid]. O1 has 1 Mo at 1.79 Å and 2 Li at 1.94 and 2.29 Å. O2 has 1 Te at 1.98 Å, 1 Mo at 2.11 Å and 1 Li at 2.14 Å. O3 has 1 Te at 1.90 Å, 2 Li at 2.09 and 2.70 Å and 1 Mo at 2.37 Å. O4 has 1 Mo at 1.76 Å and 2 Li at 1.97 and 1.98 Å. O5 has 1 Mo at 1.76 Å and 1 Li at 1.93 Å. O6 has 1 Te at 1.94 Å, 2 Li at 2.04 and 2.09 Å and 1 Mo at 2.15 Å. The shortest Li–Li distance is 2.90 Å and Li–Mo 3.13 Å.", "Formation energy: −1.929 eV per atom, from bcc Li (space group Im-3m), bcc Mo (space group Im-3m), trigonal Te (space group P3_121) and O₂ molecules.", "Magnetism: no moments survive from a start with parallel spins.", "Band gap (rev-vdW-DF2): 2.91 eV, indirect, from Γ to the zone-boundary point k = (0, 0.5, 0.5). The least direct gap is 3.00 eV, at Γ. Here k is in the reciprocal axes of the conventional cell."]}, "run_times": {"this_calculation": ["The learned potential PET-MAD, first guess at the structure, which DFT may not use (40 atoms): 56 s on 4 vCPUs (AMD EPYC).", "VASP, rev-vdW-DF2 single point, 2 runs (40 atoms): 4.5 min (12 k-points, spin-polarised, light settings) and 6.8 min (48 k-points) on 32 vCPUs.", "The learned potential PET-OMat, finite-difference Hessian to precondition DFT's relaxation (40 atoms): 16 s on 4 vCPUs (AMD EPYC).", "VASP, rev-vdW-DF2 relaxation (40 atoms, 12 k-points, 5 steps): 8.3 min on 32 vCPUs (AMD EPYC).", "VASP, rev-vdW-DF2 single point with band energies (40 atoms, 20 k-points, bands at 125 k-points): 18 min on 32 vCPUs (AMD EPYC).", "Together these used 20 vCPU-hours."]}}